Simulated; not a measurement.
{"formula": "Nb2CoAl3", "space_group": "P6_3/mmc", "property": "magnetic ordering temperature, exchange couplings and magnons", "method": {"name": "r²SCAN linear response, with a classical Monte Carlo", "program": "The DFT code and UppASD 6.0.2"}, "notes": ["The spins are turned slightly, with all the electrons free to relax, and the energy is mapped on E = −Σ J e·e over pairs of unit vectors, so a positive J favours parallel spins.", "The model leaves out anisotropy, which can hold a collinear order against a small gain.", "The Curie–Weiss temperature is much rougher than an ordering temperature, and can have the wrong sign where couplings compete.", "A coupling's neighbours are the number of such pairs that an atom of its first site has, on average.", "The remaining notes are on the crystal's structure and ground state.", "r²SCAN can give a metal moments that are too large, or that the real one lacks, and can choose the wrong order."], "caution": "Some of these results are doubtful; see the notes after them.", "structure": {"cell": {"a": 5.117, "c": 7.821}, "sites": [["Nb", "4f", "1/3", "2/3", 0.0695], ["Co", "2a", 0, 0, 0], ["Al", "6h", 0.833, 0.666, 0.25]], "relaxed_in": "r²SCAN", "starting_structure": "a calculated one from the Open Quantum Materials Database"}, "values": {"neel_temperature_K": null, "mean_field_temperature_K": null, "curie_weiss_temperature_K": 272, "model_keeps_the_order": false, "magnon_bandwidth_meV": null, "mean_spins_with_what_they_induce_μB": {"Co": 1.17}, "chief_couplings": [{"pair": "Co–Co", "distance_Å": 3.91, "neighbours": 2, "spins": "opposed", "J_meV": -5.99}, {"pair": "Co–Co", "distance_Å": 5.12, "neighbours": 6, "spins": "parallel", "J_meV": 6.32}, {"pair": "Co–Co", "distance_Å": 6.44, "neighbours": 12, "spins": "opposed", "J_meV": -0.32}, {"pair": "Co–Co", "distance_Å": 7.82, "neighbours": 2, "spins": "parallel", "J_meV": 1.61}, {"pair": "Co–Co", "distance_Å": 8.86, "neighbours": 6, "spins": "parallel", "J_meV": 0.93}, {"pair": "Co–Co", "distance_Å": 9.69, "neighbours": 12, "spins": "opposed", "J_meV": 0.8}, {"pair": "Co–Co", "distance_Å": 10.23, "neighbours": 6, "spins": "parallel", "J_meV": 0.95}]}, "ground_state": {"method": "r²SCAN", "program": "dft", "energy_above_hull_meV_per_atom": 0, "magnetic_order": "antiferromagnetic", "kind_of_order_is_decided_in_this_method": false}, "notes_on_the_results": {"notes": ["With all its spins parallel, the crystal lies 2.4 meV per spin above this order in r²SCAN, which is far more than in the model. So its spins don't follow the model, and none of these values can be relied on.", "In this calculation it is a metal.", "All of one atom's couplings add up to: Co +54.9 meV. In such a sum each counts as positive where it favours this order. The model fades them out between 12 and 24 Å, and each sum is of the faded ones, though the chief couplings are given whole. In the model, parallel spins lie 7.7 meV per spin below this order, with the structure held.", "Cooled in UppASD, the model ends in another collinear order, 7.7 meV per spin below this order. That gain is 21.9% of the cooled state's energy. In that state the Co–Co pairs at 3.91 Å that are opposed in this order have a mean cosine of +1.00, and the Co–Co pairs at 9.69 Å that are opposed in this order have a mean cosine of +1.00.", "In a classical Monte Carlo (UppASD) the cooled state orders at 237 K, against 272 K in mean field. Since that state isn't the collinear order that was calculated, neither of its temperatures is given as a value. Couplings from small turns may not hold so far from the calculated order, so they suggest only that turning some spins would lower it. Moments this small change their size as they turn, which the model leaves out, so the temperatures may be wrong by a factor of two or more.", "The response is on a k-mesh of 700 points, with a smearing of 0.1 eV.", "A metal's distant couplings converge slowly. In our test on 142 metals of up to 16 atoms, by the force theorem, a k-mesh 1.5 times as fine, with the couplings faded out by 36 Å, changed the mean-field temperature by a median 1%. It changed those stiffnesses and magnon speeds that we would give as values by a median 3%, and one in ten by over 14%, and it reversed the order's stability against small turns in 9 of the metals.", "The remaining notes are on the crystal's structure and ground state.", "The magnetic order is undecided, since the lowest states are too close to rank with confidence."]}, "run_times": {"this_property": ["r²SCAN single point (12 atoms, 108 k-points, spin-polarised, light settings): 14 s on 4 vCPUs (AMD EPYC).", "r²SCAN single point with exchange couplings (12 atoms, 700 k-points, spin-polarised): 6.3 min on 8 vCPUs (Intel Xeon).", "UppASD, classical Heisenberg Monte Carlo temperature scan with the model's ground state (2 spins and 672 couplings per cell, supercells of some thousands of spins): 5.8 min on 2 vCPUs (AMD EPYC).", "Together these used 63 vCPU-minutes."]}}